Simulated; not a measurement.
{"formula": "La3CuSiSe7", "space_group": "P6_3", "property": "point defect", "of": {"defect": "La vacancy"}, "method": {"name": "r²SCAN+rVV10 supercell at one k-point, searched from several starting structures in PBEsol, corrected for its size, and set against HSE06's band edges", "program": "VASP 6.6.1, with our DFT code for the band edges and the permittivity, and pydefect 0.10.1 for the correction", "known_error": "This sort of defect wasn't checked systematically, but donors' levels deeper than 0.1 eV were 0.4 eV from measured ones on average, and anion vacancies' 0.6 eV, and localised holes were up to 0.8 eV too deep; formation energies were 0.5 eV off for Schottky and Frenkel pairs, nearly all in halides, and a like calculation of neutral oxygen vacancies was 0.8 eV off."}, "notes": ["Charges from +3 to −3 were calculated, in a supercell of 48 atoms whose images lie 10.7 Å apart. There, at one mean-value k-point, away from Γ, VASP relaxed 63 defect structures with PBEsol, and then, with r²SCAN+rVV10, the best at each charge that the defect held. A relaxation stops, often at its first step in the second functional, once it is predicted to gain under 4 meV more in the first or 8 meV in the second, and that gain is counted. One that runs out of steps may have up to 50 meV left. The size correction (after Kumagai and Oba) uses a static permittivity of 14.6 to 15.7 by axis.", "The remaining notes are on the crystal's structure and ground state.", "r²SCAN+rVV10 puts Cu's and Ag's filled d levels too high, so such a compound's gap is typically 0.6 to 1.1 eV too narrow, and can close."], "caution": "Some of these results are doubtful; see the notes after them.", "values": {"host_band_gap_eV": 2.27, "stable_charges": [1, -2, -3], "further_charges_may_be_stable": true, "transition_levels": [{"charges": "+1/-2", "above_valence_band_eV": 0.44, "below_conduction_band_eV": 1.83}, {"charges": "-2/-3", "above_valence_band_eV": 1.19, "below_conduction_band_eV": 1.09, "kind": "hole localised at the defect"}], "formation_energy_with_fermi_level_at_valence_band_top_eV": {"+3": 2.52, "+1": 2.17, "-1": 3.36, "-2": 3.5, "-3": 4.69}, "formation_energy_with_fermi_level_in_mid_gap_eV": 1.22, "growth_for_these_energies": {"favours_the_defect": "most", "chemical_potentials_from_elements_at_0_K_eV": {"La": -6.15}, "in_equilibrium_with": ["elemental Se", "solid CuSe₂ from the Materials Project", "solid SiSe₂ (structure by analogy)"]}, "opposite_growth": {"chemical_potentials_from_elements_at_0_K_eV": {"La": -4.32}, "in_equilibrium_with": ["elemental Si", "solid Cu₄Si from our own calculations", "solid La₂Se₃ (structure by analogy)"], "adds_to_formation_energy_eV": 1.84}, "unpaired_electrons": {"+1": 0, "-2": 1, "-3": 0}, "capture_of_a_carrier": {"charge_before": -2, "captures": "electron", "zero_phonon_line_eV": 1.09, "relaxation_energy_eV": 0.28, "mean_phonon_energy_meV": 16, "huang_rhys_factor": 17.5, "classical_barrier_to_nonradiative_capture_eV": 0.59, "emission_peak_if_radiative_eV": 0.81, "emission_width_at_300_K_eV": 0.29}}, "structure": {"cell": {"a": 10.713, "c": 6.099}, "sites": [["La", "6c", 0.1281, 0.3565, 0], ["Cu", "2a", 0, 0, 0.4748], ["Si", "2b", "1/3", "2/3", 0.5874], ["Se", "2b", "1/3", "2/3", 0.2191], ["Se", "6c", 0.0899, 0.2516, 0.4855], ["Se", "6c", 0.1079, 0.5837, 0.7292]], "relaxed_in": "r²SCAN+rVV10", "starting_structure": "a calculated one from the Materials Project"}, "ground_state": {"method": "r²SCAN+rVV10", "program": "our DFT code", "energy_above_hull_meV_per_atom": 0, "magnetic_order": "none"}, "notes_on_the_results": {"notes": ["Aligned by the mean electrostatic potential, HSE06's valence-band top lies 0.35 eV below r²SCAN+rVV10's, and its conduction-band bottom 0.16 eV above r²SCAN+rVV10's, whose gap is 1.77 eV with the supercell's settings. Unless it is said below, a deep level stays put while those edges move, so its depth changes by that edge's shift.", "The level (+1/−2) is where those two charges cross, but the charge 0 may be stable between them, since its hole might trap itself in so polar a crystal, and no distortion that would trap it was calculated. The charge of +1 may not be stable at all, since the state at a charge of 0 may lie lower. At the level (−2/−3) the hole is localised on a single Cu (one with 3 Se neighbours). Its energy is taken from the orbital that it empties, in the distorted cell with that orbital filled, since r²SCAN would spread it out, and moves with the valence-band top from r²SCAN to HSE06.", "At a charge of −3, its 8 nearest Se (at first 2.98 to 3.29 Å away) move about 0.05 Å outwards, and its nearest Cu (at first 3.35 Å away) moves by under 0.05 Å on average. At a charge of +1, one Se atom nearby moves 2.2 Å towards the site, and then has 1 Cu at 2.30 Å and 2 Se at 2.49 to 2.53 Å. At a charge of −2 the defect has the localised hole. 51% of its orbital is on one Cu, with 28% in all on three Se nearby. The Cu's 3 bonds to Se, of 2.35 to 2.39 Å, change by between −0.05 and +0.04 Å. The Cu moves 0.18 Å relative to those neighbours.", "At a charge of −1 it or the atoms near it can rearrange, but the best such structure that was found misses being stable by 0.30 eV where it comes nearest: one Se atom nearby moves 1.5 Å towards the site, and then has 1 Si at 2.36 Å and 1 Se at 2.45 Å.", "At a charge of −2 the defect can capture an electron from the conduction-band bottom, which frees 1.09 eV. The atoms then move, by 3.7 amu^½ Å in mass-weighted distance, and give 0.28 eV to phonons, so the emission peaks at 0.81 eV. Of that relaxation, 0.07 eV is the correction for the cell's size, mostly for the ions' polarisation beyond it. The motion and its forces are only those within the cell. By the forces that set off that motion, the phonons' mean energy is 16 meV, and so the Huang–Rhys factor is 18. That makes the band 0.16 eV wide at half its height in the cold, and 0.29 eV at 300 K. The two states' parabolas cross 0.59 eV up, which is the classical barrier to capture without light. Any error in HSE06's gap passes into these energies. Stiff modes rule the phonons' mean energy, so the Huang–Rhys factor is a lower bound. In our tests in GaN, this method's emission peaks were 0.15 to 0.9 eV too low.", "At a charge of −1 or above, the vacancy's holes can bond the anions around it in many ways. So further starting structures brought those anions together, or moved one towards the empty site. The most promising new structures, if any, were also relaxed in r²SCAN+rVV10, and count where it finds them clearly lower. A still lower one isn't ruled out. Much of the conduction-band bottom lies on La, whose 4f levels r²SCAN+rVV10 misplaces, so the defect's levels are less sure than usual.", "These further numbers aren't settled. A state at a charge of 0 isn't counted, since this method can't put a further, loosely held hole on the same footing as the trapped first one. If it is counted, then by r²SCAN+rVV10's own states, at +3, +2, +1, 0, −1, −2 and −3, without the trapped one, the metastable (0/−1) lies 0.27 eV above the valence-band top, and (+1/−1) lies 0.59 eV above the valence-band top. A carrier in a wide orbital is counted from its band edge there, and moves with it from r²SCAN to HSE06. The energy of so spread a hole depends on the cell. At its one k-point, the perfect crystal's highest filled level lies 0.11 eV below the valence-band top.", "With the Fermi level less than 0.71 eV below the conduction-band bottom its energy is below zero, so it would form until it had pushed the Fermi level back.", "The size correction reaches 2.2 eV, so the energy at a charge of −3 is less sure. Only the nearest neighbours are listed, so longer bonds may be left out."]}, "run_times": {"this_property": ["Our DFT code, r²SCAN single point (24 atoms, 36 k-points): 43 s on 4 vCPUs (AMD EPYC).", "Our DFT code, r²SCAN single point (24 atoms, 96 k-points): 17 s on 16 vCPUs (AMD EPYC).", "Our DFT code, r²SCAN single point with band energies, 2 runs (24 atoms, 36 k-points): 35 s (bands at 37 k-points) and 36 s (bands at 27 k-points) on 16 vCPUs (AMD EPYC).", "Our DFT code, HSE06 single point with band energies (24 atoms, 36 k-points, bands at 3 k-points): 6.8 min on 32 vCPUs (AMD EPYC).", "Our DFT code, r²SCAN single point with band energies (24 atoms, 45 k-points, bands at 4 k-points): 44 s on 4 vCPUs (AMD EPYC).", "Our DFT code, r²SCAN DFPT Γ-point phonons, permittivity and Born charges with their ground state (24 atoms, 45 k-points, further k-points of its own for the field's response): 3.4 min on 16 vCPUs (AMD EPYC).", "pydefect, finite-size charge corrections, 77 runs: 2 to 4 s each on 4 vCPUs (AMD EPYC), summing to 3.1 min.", "Its runs, timed or not, include those on the perfect crystal, and any on an element, but not those behind its hull of competing phases."]}}